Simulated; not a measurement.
{"formula": "Mg2TeSe", "space_group": "P3m1", "property": "point defect", "of": {"defect": "interstitial H"}, "method": {"name": "HSE06 supercell at one k-point, with the atoms held where r²SCAN+rVV10 left them after a search in PBEsol, and corrected for its size", "program": "VASP 6.6.1, with our DFT code for the band gap and the permittivities, and pydefect 0.10.1 for the correction", "known_error": "Hydrogen's levels were 0.09 eV from measured ones on average in eight semiconductors."}, "notes": ["Charges from +1 to −1 were calculated, in a supercell of 48 atoms whose images lie 11.3 Å apart. There, at one mean-value k-point, away from Γ, VASP relaxed eleven defect structures with PBEsol, and then, with r²SCAN+rVV10, the best at each charge that the defect held. A relaxation stops, often at its first step in the second functional, once it is predicted to gain under 4 meV more in the first or 8 meV in the second, and that gain is counted. One that runs out of steps may have up to 50 meV left. The size correction (after Kumagai and Oba) uses a static permittivity of 7.0 to 7.5 by axis.", "Only its likeliest places were calculated, so a lower one may have been missed. Only the nearest neighbours are listed, so longer bonds may be left out.", "The remaining notes are on the crystal's structure and ground state.", "The gap in r²SCAN+rVV10 is typically 20 to 30% too narrow, by our tests.", "With spin–orbit coupling a gap in r²SCAN+rVV10 is usually too narrow, so it needn't be nearer the real one than the gap without."], "caution": "Some of these results are doubtful; see the notes after them.", "structure": {"cell": {"a": 4.38, "c": 7.116}, "sites": [["Mg", "1a", 0, 0, 0], ["Mg", "1b", "1/3", "2/3", 0.4598], ["Te", "1a", 0, 0, 0.6073], ["Se", "1b", "1/3", "2/3", 0.0989]], "relaxed_in": "r²SCAN+rVV10", "starting_structure": "a calculated one from the Alexandria database"}, "values": {"host_band_gap_eV": 2.67, "stable_charges": [1, -1], "transition_levels": [{"charges": "+1/-1", "above_valence_band_eV": 1.43, "below_conduction_band_eV": 1.23}]}, "ground_state": {"method": "r²SCAN+rVV10", "program": "our DFT code", "energy_above_hull_meV_per_atom": 35, "magnetic_order": "none"}, "notes_on_the_results": {"notes": ["VASP then ran HSE06 on four of the defect's structures and on the perfect cell, with the atoms held. Those are the states that were stable in r²SCAN or might become so, and the hybrid hasn't tested any other charge. The valence-band top is the perfect cell's highest level, moved by r²SCAN's step from its k-point to the true top, and the gap of 2.7 eV is HSE06's by our DFT code. These values leave out spin–orbit coupling, which narrows the ground state's gap by 0.26 eV.", "As the Fermi level rises through the gap, the defect's charge goes from +1 to −1. (+1/−1) lies 1.43 eV above the valence-band top and 1.23 eV below the conduction-band bottom. It takes more than one electron at once (negative U), and there the charge 0 lies 0.73 eV higher.", "Counting from the valence-band top, the study from r²SCAN+rVV10's energies, in the same gap, has (+1/−1) at 1.33 eV.", "At a charge of +1, it has 1 Se at 1.48 Å, and one Mg atom has moved 1.6 Å away from it. At a charge of −1, it has 3 Mg at 2.04 Å.", "HSE06 often makes so wide a gap too narrow, by a few tenths of an eV or, in the widest, by over 2 eV, so levels may lie further from one edge or both than is given, and one just inside the true gap may be missed.", "The remaining notes are on the crystal's structure and ground state.", "Another structure of this formula, one from Alexandria in space group I-42d, lies 12 meV per atom below the crystal."]}, "run_times": {"this_property": ["Our DFT code, r²SCAN single point, 2 runs (4 atoms): 6 s (108 k-points) and 11 s (450 k-points) on 4 vCPUs (AMD EPYC).", "Our DFT code, r²SCAN single point with band energies, 2 runs (4 atoms, 108 k-points): 6 s (bands at 7 k-points) and 11 s (bands at 68 k-points) on 4 vCPUs (AMD EPYC).", "Our DFT code, HSE06 single point (4 atoms, 108 k-points): 12 s on 16 vCPUs (AMD EPYC).", "Our DFT code, r²SCAN single point with band energies (4 atoms, 196 k-points, bands at 4 k-points): 8 s on 4 vCPUs (Intel Xeon).", "Our DFT code, r²SCAN DFPT Γ-point phonons, permittivity and Born charges with their ground state (4 atoms, 144 k-points, further k-points of its own for the field's response): 42 s on 4 vCPUs (AMD EPYC).", "pydefect, finite-size charge corrections, 21 runs: 2 to 3 s each on 4 vCPUs, summing to 45 s.", "Its runs, timed or not, include those on the perfect crystal, and the semilocal search for the defect's structures."]}}